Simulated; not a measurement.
{"formula": "NaCeTiO4", "space_group": "P4/nmm", "property": "effective masses", "method": {"name": "r²SCAN+U without spin–orbit coupling or phonons, as the bare bands' conductivity masses, averaged over each edge's carriers at 300 K", "program": "The DFT code and BoltzTraP2 26.3.1"}, "notes": ["A carrier's mass is the harmonic mean over directions.", "The distance to the next band is the least at one k-point, among the states within 0.1 eV of the edge.", "The masses are averaged over magnetic domains.", "A density-of-states mass is that of one band with both spins which would hold as many carriers.", "The moments are held in their order, which a real crystal may have lost at 300 K. Another order, even of nearly the same energy, can halve or double a heavy mass.", "Values are capped at 50 mₑ. A heavier mass is only rough, and the interpolation's noise can make it far too light.", "These masses can depend strongly on the U, and with the same U two codes differed by a quarter in one of our tests. Real carriers in such a crystal may hop as small polarons, which are left out.", "The remaining notes are on the crystal's structure and ground state.", "In our tests on UO₂, CeO₂ and CeF₃, the gap in r²SCAN+U was about 1 to 3 eV too narrow (against the measured gaps in Chen and Kaltsoyannis, J. Phys. Chem. C 126, 11426, 2022; Lukens et al., Chemical Science, 2023; and Itoh et al., Journal of Luminescence, 2009).", "r²SCAN+U can choose the wrong magnetic order, or give one to a crystal that really has none."], "caution": "Some of these results are doubtful; see the notes after them.", "values": {"electron_mass_mₑ": 1.0, "electron_masses_by_direction_mₑ": {"in the ab plane": 0.67, "along c": "over 50"}, "electron_density_of_states_mass_mₑ": 2.2, "effective_density_of_conduction_states_at_300_K_per_cm3": 8e+19, "conduction_bottom_at": "Z", "distance_to_the_next_conduction_band_of_its_spin_eV": 0.0, "distance_to_the_conduction_bottom_of_the_other_spin_eV": 0.02, "hole_mass_mₑ": 4.0, "hole_masses_by_direction_mₑ": {"in the ab plane": 2.7, "along c": "over 50"}, "hole_density_of_states_mass_mₑ": 2.7, "effective_density_of_valence_states_at_300_K_per_cm3": 1.1e+20, "valence_top_at": "Z", "distance_to_the_next_valence_band_of_its_spin_eV": 0.05, "distance_to_the_valence_top_of_the_other_spin_eV": 2.91}, "structure": {"origin_choice": 2, "cell": {"a": 3.74, "c": 13.113}, "sites": [["Na", "2c", 0.25, 0.25, 0.0819], ["Ce", "2c", 0.25, 0.25, 0.3913], ["Ti", "2c", 0.25, 0.25, 0.7747], ["O", "2c", 0.25, 0.25, 0.5697], ["O", "2c", 0.25, 0.25, 0.9079], ["O", "4f", 0.75, 0.25, 0.2625]], "relaxed_in": "r²SCAN+U (U = 1 eV on Ce and 1.4 eV on Ti)", "starting_structure": "a calculated one, made by putting other elements into a structure from the Materials Project or the Crystallography Open Database and relaxing it with the learned potential PET-OMat"}, "ground_state": {"method": "r²SCAN+U", "program": "dft", "energy_above_hull_meV_per_atom": 15, "magnetic_order": "ferromagnetic", "kind_of_order_is_decided_in_this_method": false}, "notes_on_the_results": {"notes": ["Electrons, whose edge lies at Z: 0.67 mₑ in the ab plane and 75000 along c, with a harmonic mean of 1.01. Their density-of-states mass, that of one band with both spins which would hold as many carriers as all their valleys do, is 2.17 mₑ. Two bands of one spin meet at the edge, to within 5 meV. The other spin's edge lies about 0.02 eV higher.", "Holes, whose edge lies at Z: 2.68 mₑ in the ab plane and over 100000 along c, with a harmonic mean of 4.02. Their density-of-states mass, that of one band with both spins which would hold as many carriers as all their valleys do, is 2.74 mₑ. At the edge's own wavevector, the next band of its spin lies 0.12 eV lower. Among the states within 0.1 eV of the edge, that vertical distance falls to about 0.05 eV. The other spin's edge lies about 2.91 eV lower.", "HSE06 puts the conduction bottom at Γ, so the electrons' masses may differ from these.", "HSE06 puts the valence top at Γ, so the holes' masses may differ from these.", "The gap of these bands, 0.36 eV, is well under HSE06's, 1.82, so their edges may be other states than the real ones, or have other shapes.", "The conduction band may be cerium's 4f, which r²SCAN misplaces.", "The remaining notes are on the crystal's structure and ground state.", "The magnetic order is undecided, since the lowest states are too close to rank with confidence.", "The gap depends on the order: in r²SCAN+U and on the same k-points, another state, with opposed spins and no net moment, has a gap that is 0.06 eV wider.", "An order of the f orbitals strains the crystal by up to 0.3%, which is averaged out in the structure that is given."], "on_the_method": {"known_error": "We have no test on magnets or on bands as narrow as its holes', whose masses depend strongly on the functional and the U, and whose real carriers often hop as small polarons."}}, "run_times": {"this_property": ["r²SCAN+U single point with band energies, 6 runs (14 atoms, 196 k-points, spin-polarised): from 33 s (bands at 320 k-points) to 57 s (bands at 125 k-points) on 16 vCPUs, summing to 4.2 min.", "BoltzTraP2, band interpolation and Boltzmann transport (14 atoms, 7 bands, 244 irreducible k-points): 5 s on 4 vCPUs (AMD EPYC).", "Together these used 68 vCPU-minutes."]}}